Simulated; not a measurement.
{"step": "NH* → H* + N*", "face": "tetragonal MoSi₂(112)", "about": "Part of a network of reactions for the thermal atomic layer deposition of MoSi2 on itself. The slab was cut from the crystal at rev-vdW-DF2's lattice (a = 3.215, c = 7.867 Å), and is 8.3 Å thick, with its lowest 57% of atoms held and Si outermost. In rev-vdW-DF2 it had the lowest surface energy of 19 endings of 9 low-index faces that aren't polar, each in its smallest cell, at chemical potentials midway between those of the film's equilibria with its two neighbouring solids. In rev-vdW-DF2's tests of this slab with Cl, CO and an adatom, a finer k-mesh than the energies' moved an energy of adsorption by up to 0.02 eV (1.8%), a wider cell (where the site was the same) by 0.03 eV (2.3%), and more held layers by 0.09 eV (7.4%), where the percentages are of those energies' mean size. Its outer atoms shift off their symmetric places, in patterns that lie within 0.02 eV a cell of one another. The film is taken to be this form of the crystal, though it may grow in another, or be amorphous.", "method": "Plane-wave PAW DFT in our DFT code. rev-vdW-DF2 made the structures and vibrations, from starts that learned potentials proposed, and r²SCAN+rVV10, optB88-vdW and RPBE are single points on those structures. optB88-vdW is close kin to rev-vdW-DF2, so their agreement shows little, and RPBE has no dispersion, so it binds large fragments too weakly. A star marks what is adsorbed. Each fragment is alone in its cell on a clean face, where a film that grows is crowded and rough. Energies are electronic, with no zero-point energy unless they say so. The slab is Mo24Si60, with its lowest 48 atoms held, in a cell of 1.24 nm² by 22.5 Å, with a dipole correction. Its k-mesh is 2×2 shifted for structures and 3×3 for energies, which are extrapolated from a Gaussian smearing of 0.2 eV. Each energy had a search for lower electronic states. rev-vdW-DF2's also tested for a magnet, and the other methods have spin only where it found one. Wavenumbers are with the slab held still, so by the reduced mass the stretch of a bond to one of its atoms is too low, by up to about half where that atom is much the lighter. Reactants and products are each at their lowest found, and apart, from runs that aren't among those timed here. Atoms count as bonded within 1.22 times the sum of their covalent radii plus 0.1 Å, and hollows of different stacking aren't told apart.", "search": "The learned potential PET-MAD began 18 scans and 40 guesses with the bonds half made, and refined the lowest, which it also tried at 24 other places. Another learned potential climbed from 32 copies of the lowest tops. DFT tried 1 of the lowest paths, and a lower one may exist. Moves between sites and conformers are taken to be faster than the step. One calculator jumped between all these structures, which is the likely cause of any warning on its trajectory's energy.", "known_errors": ["Against 15 barriers of small molecules on Ru, Rh, Ir and NiAl, derived from measurements (three are those of functionals that match molecular beams, one of them RPBE), the mean absolute error was 0.41 eV (46% of the mean size) in rev-vdW-DF2, 0.50 (55%) in r²SCAN+rVV10, 0.35 (39%) in optB88-vdW and 0.16 (18%) in RPBE. On average rev-vdW-DF2 put the 7 from the gas 0.56 eV (77%) too low, the 5 splittings on the surface 0.29 eV (31%) too low and the 3 recombinations 0.28 eV (22%) too high. In rev-vdW-DF2, 29 differences between them of over 0.2 eV (0.87 on average) were 58% off, and 86% had the right sign. So rev-vdW-DF2 missed our pass mark (0.2 eV and 25%, with differences under 50% off and 85% right in sign). RPBE met it. Trends between faces are barely tested. No measured case had a halogen, a precursor or a large ligand, or was on Mo or a silicide.", "A random 162 steps were searched again on PET-MAD alone, about three times as hard and from another seed. In rev-vdW-DF2 its top was over 0.1 eV lower (about 14% of a typical barrier) in 24, and that much higher in 11. Only 10 of the lower ones were converged saddles that lead to the products, and those were at most 0.5 eV lower.", "As a test of the program alone, VASP made r²SCAN+rVV10 single points on the same structures for 1099 steps of smaller fragments without spin. Its barriers differed from our DFT code's by a mean 0.004 eV (0.6% of their mean size), and by at most 0.03."], "outcome": "The top is a saddle that was converged on DFT's forces, with a negative curvature along its mode. DFT relaxations from its two sides gave the structures before and after it. Those could stop at 0.05 eV/Å, so either may be a shelf and no true minimum.", "top_above_the_reactants_eV": {"rev-vdW-DF2": 1.28, "r²SCAN+rVV10": 1.37, "optB88-vdW": 1.31, "RPBE": 1.28, "range": "0.09 eV, 7% of their mean size (0.09 eV without RPBE)"}, "reaction_energy_eV": {"rev-vdW-DF2": -0.03, "r²SCAN+rVV10": -0.06, "optB88-vdW": -0.09, "RPBE": -0.07, "range": "0.06 eV, of values near zero (0.06 eV without RPBE)", "signs": "too near zero to tell"}, "rates": {"about": "By transition-state theory, at kT/h over the highest in free energy of the top and the two sides, with no tunnelling, diffusion or count of equivalent paths. Where two fragments meet, a constant is per site, and is to be multiplied by both coverages. The adsorbate's atoms vibrate harmonically on a rigid slab, with imaginary modes and those under 50 cm⁻¹ raised to that, which understates the entropy of what is loosely bound.", "°C": [200, 300, 400], "forward": {"rev-vdW-DF2_zero_point_change_to_the_top_eV": -0.18, "rev-vdW-DF2_prefactor_over_the_top_at_300_°C_per_s": "9.9e+12", "log10_rate_constant_per_s": {"rev-vdW-DF2": [1.3, 3.4, 4.8], "r²SCAN+rVV10": [0.3, 2.6, 4.2], "optB88-vdW": [0.9, 3.1, 4.6], "RPBE": [1.2, 3.3, 4.8], "range": [1.0, 0.8, 0.6], "range_without_RPBE": [1.0, 0.8, 0.6]}}, "backward": {"rev-vdW-DF2_zero_point_change_to_the_top_eV": -0.07, "rev-vdW-DF2_prefactor_over_the_top_at_300_°C_per_s": "8.0e+12", "log10_rate_constant_per_s": {"rev-vdW-DF2": [-0.2, 2.1, 3.7], "r²SCAN+rVV10": [-1.6, 1.0, 2.8], "optB88-vdW": [-1.2, 1.3, 3.1], "RPBE": [-0.7, 1.7, 3.4], "range": [1.4, 1.1, 0.9], "range_without_RPBE": [1.4, 1.1, 0.9]}}}, "in_rev-vdW-DF2": {"apart": {"NH*": "N to 1 Mo and 2 Si", "H*": "H to 1 Si", "N*": "N to 1 Mo and 2 Si"}, "along_the_path": {"before": {"eV_against_the_top_on_the_structures_mesh": -1.28, "parting_N1–H2_Å": 1.02, "bonded": "N to 1 Mo and 2 Si"}, "top": {"eV_against_the_top_on_the_structures_mesh": 0.0, "parting_N1–H2_Å": 1.57, "bonded": "N to 1 Mo and 2 Si; H to 1 Mo"}, "after": {"eV_against_the_top_on_the_structures_mesh": -0.5, "parting_N1–H2_Å": 2.55, "bonded": "N to 1 Mo and 2 Si; H to 1 Mo and 1 Si"}}, "at_the_top": {"bonds_to_the_slab_Å": {"N1–Si(s)": [1.75, 1.79], "N1–Mo(s)": [2.27], "H2–Mo(s)": [1.9]}, "bader_charge_e": -1.87, "bader_charges_e": {"N1": -1.85, "H2": -0.01}, "work_function_eV": {"clean": 4.58, "with_it": 4.6}, "d_band_centre_of_the_bonded_atoms_when_clean_eV": -0.28, "largest_move_of_a_slab_atom_Å": 0.51, "wavenumbers_cm-1": "1226i 373 501 639 728 1248", "structure_Å": "N1 0.00 0.00 0.55; H2 -0.63 -1.44 0.62; Mo(s) -0.02 -1.48 -1.18; Si(s) -0.97 1.09 -0.43; Si(s) 1.73 0.05 0.12"}}, "doubts": ["Some of these results are doubtful; see the notes after them."], "notes_on_the_results": {"doubts": ["N* moves distant atoms of the slab by up to 0.46 Å, so its energy may include a change of the face itself."]}, "run_times": ["a search for a fragment's poses with the learned potential PET-MAD (86 atoms): 92 s on 16 vCPUs (AMD EPYC).", "a search for a step's saddles with the learned potential PET-MAD (86 atoms): 673 s on 16 vCPUs (AMD EPYC).", "rev-vdW-DF2 search for a saddle and its ends in our DFT code, with the learned potential PET-MAD choosing the steps (86 atoms): 595 s on 16 vCPUs (AMD EPYC).", "rev-vdW-DF2 relaxation of a slab in our DFT code (84 atoms): 23 s on 16 vCPUs (AMD EPYC).", "rev-vdW-DF2 single point on a slab in our DFT code, with a search for lower electronic states, 3 runs (84 to 86 atoms): 14 to 172 s each on 16 vCPUs (AMD EPYC).", "r²SCAN+rVV10 single point on a slab in our DFT code, with a search for lower electronic states, 2 runs (84 to 86 atoms): 67 to 127 s each on 16 vCPUs (AMD EPYC).", "optB88-vdW single point on a slab in our DFT code, with a search for lower electronic states, 2 runs (84 to 86 atoms): 36 to 52 s each on 16 vCPUs (AMD EPYC).", "RPBE single point on a slab in our DFT code, with a search for lower electronic states, 2 runs (84 to 86 atoms): 15 to 20 s each on 16 vCPUs (AMD EPYC).", "searches for saddles and their ends with a learned potential, and not DFT (86 atoms): 21 s on one shared H100.", "rev-vdW-DF2 force constants of an adsorbate by finite differences in our DFT code (86 atoms): 135 s on 16 vCPUs (AMD EPYC)."]}